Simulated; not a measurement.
{"formula": "CoB4O7", "space_group": "Cmcm", "property": "phonon spectrum", "method": {"name": "harmonic phonons by finite displacements in r²SCAN+U", "program": "The DFT code for the forces and phonopy 4.13 for the interpolation, with our own scripts for the force constants and sums", "known_error": "In our tests of r²SCAN on magnetic insulators, mostly with a U, the highest optical frequency at Γ, without any longitudinal shift, was typically 1% from the measured one and at worst 35% (17 crystals), and the entropy, which lacks the spins' part, up to 22% too low (4)."}, "notes": ["The force constants are from frozen waves at 6 distinct wavevectors, on a superlattice that is at least 10 Å across.", "Its magnetic state has less symmetry than its space group, as has any distortion that comes with it, which can split modes, and where it makes two kinds of one named point, the softer is listed.", "The LO–TO splitting is from Born charges and ε∞ found by perturbation theory with PBEsol+U, on the crystal as relaxed in PBEsol+U, with a U of 3.32 eV on Co, so the longitudinal modes and the highest frequency are less sure than the rest.", "The optical frequencies at Γ are without the shift of the longitudinal modes.", "The sums over the modes are given whether or not the crystal survives to each temperature, and leave out anharmonicity, thermal expansion and the spins' part.", "An instability between the calculated wavevectors could be missed, as could a weak one to a uniform strain.", "The Debye temperature is that of a Debye spectrum with the same mean frequency, and can lie far from the usual one, which rests on the sound waves.", "The dispersion's lines are in the reciprocal axes of the conventional cell, and run from Γ up to the wave that doubles the primitive cell. A point with * is interpolated, which is least sure for the lowest branches, and can make a real mode imaginary. At ζ = 0 the longitudinal modes have their shift for that direction. The moments make some equivalent directions unlike. Each line is only one of those, and its indices don't say which.", "Wavevectors q are in the reciprocal axes of the conventional cell.", "The remaining notes are on the crystal's structure and ground state.", "A real form can lie above another if it is made at high pressure or temperature. DFT can also misrank two forms, as r²SCAN puts rutile above anatase, and hcp Co above bcc.", "In our tests on oxides, the gap in r²SCAN with a U missed measured ones by 0.5 eV on average, and was about as often too wide as too narrow.", "r²SCAN+U can choose the wrong magnetic order, or give one to a crystal that really has none."], "structure": {"cell": {"a": 10.859, "b": 6.474, "c": 5.174}, "sites": [["Co", "4c", 0, 0.2421, 0.25], ["B", "8e", 0.2966, 0, 0], ["B", "8g", 0.1172, 0.808, 0.25], ["O", "4c", 0, 0.9208, 0.25], ["O", "8g", 0.22, 0.9756, 0.25], ["O", "16h", 0.1287, 0.3172, 0.5225]], "relaxed_in": "r²SCAN+U (U = 2.3 eV on Co)", "starting_structure": "a calculated one from the Materials Project"}, "values": {"has_imaginary_modes": false, "highest_frequency_cm-1": 1324, "optical_frequencies_at_gamma_cm-1": [146, 153, 164, 176, 200, 208, 263, 263, 287, 318, 331, 341, 364, 376, 398, 406, 452, 452, 462, 472, 476, 481, 502, 522, 540, 551, 552, 554, 569, 581, 624, 626, 643, 646, 658, 674, 689, 711, 717, 717, 719, 722, 745, 746, 769, 782, 801, 820, 873, 892, 918, 931, 963, 981, 1013, 1016, 1031, 1059, 1061, 1062, 1077, 1091, 1118, 1125, 1136, 1157, 1158, 1180, 1186], "highest_longitudinal_frequency_at_gamma_cm-1": 1324, "frequencies_at_zone_boundary_cm-1": {"q = (1/2, 1/2, 0)": [124, 134, 146, 153, 173, 186, 189, 228, 239, 242, 248, 295, 301, 322, 330, 337, 343, 350, 405, 411, 460, 465, 468, 478, 493, 521, 524, 531, 535, 571, 576, 583, 587, 606, 620, 630, 635, 653, 656, 684, 705, 710, 729, 735, 735, 754, 772, 798, 813, 837, 844, 867, 912, 927, 949, 951, 983, 1014, 1017, 1030, 1032, 1049, 1080, 1094, 1098, 1106, 1131, 1142, 1142, 1151, 1247, 1302], "q = (1, 0, 0)": [131, 147, 154, 155, 173, 176, 202, 209, 218, 244, 266, 291, 305, 317, 320, 340, 348, 384, 411, 427, 447, 452, 463, 513, 516, 522, 527, 534, 538, 544, 571, 575, 598, 601, 603, 604, 613, 637, 662, 687, 700, 700, 704, 715, 721, 764, 773, 806, 835, 858, 859, 872, 900, 974, 981, 991, 993, 1002, 1003, 1013, 1026, 1036, 1047, 1104, 1124, 1132, 1140, 1144, 1145, 1146, 1207, 1282], "q = (0, 0, 1/2)": [155, 155, 187, 187, 192, 192, 218, 218, 242, 242, 245, 245, 284, 285, 381, 381, 411, 411, 425, 425, 454, 454, 458, 458, 504, 504, 511, 511, 565, 565, 596, 596, 619, 619, 650, 650, 654, 654, 668, 668, 715, 715, 728, 728, 748, 748, 792, 792, 805, 805, 838, 838, 874, 874, 934, 934, 972, 972, 1021, 1021, 1075, 1075, 1104, 1104, 1116, 1116, 1129, 1129, 1157, 1157, 1238, 1238], "q = (1, 0, 1/2)": [164, 164, 176, 176, 180, 180, 233, 233, 245, 246, 299, 299, 325, 325, 361, 361, 389, 389, 428, 428, 429, 429, 477, 478, 480, 480, 533, 533, 549, 549, 583, 583, 617, 617, 635, 635, 646, 646, 671, 671, 685, 685, 704, 704, 762, 762, 816, 816, 838, 838, 852, 852, 910, 910, 943, 943, 986, 986, 999, 999, 1011, 1011, 1069, 1069, 1123, 1123, 1180, 1180, 1196, 1196, 1212, 1212], "q = (1/2, 1/2, 1/2)": [166, 166, 177, 177, 187, 187, 240, 240, 246, 246, 259, 260, 316, 316, 339, 339, 386, 386, 425, 425, 466, 466, 483, 483, 495, 495, 517, 517, 540, 540, 605, 605, 624, 624, 638, 638, 650, 650, 669, 669, 688, 688, 728, 728, 761, 761, 769, 769, 820, 820, 860, 860, 917, 917, 944, 944, 969, 969, 1016, 1016, 1042, 1042, 1085, 1085, 1098, 1098, 1106, 1106, 1194, 1194, 1259, 1259]}, "dispersion_cm-1": {"(ζ, 0, 0)": {"ζ = 0": [0, 0, 0, 146, 153, 164, 176, 200, 208, 263, 286, 287, 318, 331, 341, 364, 376, 398, 406, 452, 457, 462, 472, 476, 481, 502, 523, 540, 551, 552, 554, 569, 581, 624, 626, 643, 646, 658, 689, 695, 711, 717, 717, 719, 730, 745, 746, 769, 782, 801, 830, 892, 918, 931, 963, 981, 1013, 1016, 1031, 1058, 1059, 1061, 1070, 1077, 1091, 1118, 1125, 1136, 1157, 1158, 1180, 1244], "ζ = 1/2*": [85, 91, 147, 151, 155, 178, 181, 191, 218, 270, 273, 279, 306, 311, 336, 347, 367, 373, 428, 445, 453, 454, 468, 506, 508, 512, 514, 533, 534, 545, 577, 588, 588, 590, 619, 626, 634, 644, 651, 694, 703, 708, 713, 717, 719, 767, 778, 796, 807, 810, 841, 889, 913, 945, 974, 977, 1009, 1011, 1014, 1027, 1049, 1051, 1057, 1093, 1108, 1130, 1131, 1133, 1153, 1158, 1192, 1267], "ζ = 1": [131, 147, 154, 155, 173, 176, 202, 209, 218, 244, 266, 291, 305, 317, 320, 340, 348, 384, 411, 427, 447, 452, 463, 513, 516, 522, 527, 534, 538, 544, 571, 575, 598, 601, 603, 604, 613, 637, 662, 687, 700, 700, 704, 715, 721, 764, 773, 806, 835, 858, 859, 872, 900, 974, 981, 991, 993, 1002, 1003, 1013, 1026, 1036, 1047, 1104, 1124, 1132, 1140, 1144, 1145, 1146, 1207, 1282]}, "(0, ζ, 0)": {"ζ = 0": [0, 0, 0, 146, 153, 164, 176, 208, 219, 263, 263, 287, 318, 331, 341, 364, 376, 398, 406, 452, 452, 462, 472, 476, 481, 502, 522, 541, 551, 552, 554, 569, 581, 624, 626, 643, 646, 658, 674, 689, 711, 717, 719, 722, 741, 745, 757, 769, 801, 820, 851, 873, 892, 918, 931, 963, 981, 1013, 1016, 1031, 1059, 1062, 1074, 1077, 1094, 1118, 1125, 1157, 1158, 1180, 1186, 1324], "ζ = 1/2*": [118, 136, 138, 166, 174, 184, 199, 208, 227, 252, 259, 295, 312, 312, 328, 338, 339, 357, 407, 424, 431, 457, 459, 484, 510, 519, 525, 534, 560, 572, 577, 579, 589, 603, 609, 612, 636, 638, 672, 701, 703, 712, 714, 733, 737, 747, 764, 814, 814, 829, 865, 869, 908, 927, 933, 951, 984, 1014, 1017, 1039, 1041, 1048, 1078, 1084, 1091, 1098, 1122, 1136, 1155, 1182, 1225, 1312], "ζ = 1": [131, 147, 154, 155, 173, 176, 202, 209, 218, 244, 266, 291, 305, 317, 320, 340, 348, 384, 411, 427, 447, 452, 463, 513, 516, 522, 527, 534, 538, 544, 571, 575, 598, 601, 603, 604, 613, 637, 662, 687, 700, 700, 704, 715, 721, 764, 773, 806, 835, 858, 859, 872, 900, 974, 981, 991, 993, 1002, 1003, 1013, 1026, 1036, 1047, 1104, 1124, 1132, 1140, 1144, 1145, 1146, 1207, 1282]}, "(0, 0, ζ)": {"ζ = 0": [0, 0, 0, 146, 164, 176, 200, 207, 208, 263, 263, 287, 318, 331, 341, 364, 376, 398, 406, 452, 452, 462, 472, 476, 481, 502, 522, 540, 551, 552, 554, 577, 581, 626, 643, 645, 646, 658, 674, 689, 717, 717, 719, 722, 745, 746, 769, 782, 794, 801, 820, 873, 892, 918, 931, 963, 981, 1013, 1025, 1031, 1061, 1062, 1077, 1091, 1118, 1125, 1136, 1157, 1158, 1180, 1186, 1240], "ζ = 1/4*": [94, 97, 157, 167, 172, 181, 211, 219, 228, 242, 254, 278, 289, 318, 333, 386, 407, 408, 429, 435, 441, 442, 465, 468, 491, 506, 527, 530, 538, 555, 586, 590, 611, 626, 628, 650, 657, 658, 667, 692, 699, 716, 721, 738, 742, 742, 781, 782, 796, 815, 830, 856, 871, 920, 928, 936, 972, 994, 1036, 1040, 1056, 1067, 1077, 1087, 1121, 1125, 1131, 1158, 1163, 1167, 1200, 1244], "ζ = 1/2": [155, 155, 187, 187, 192, 192, 218, 218, 242, 242, 245, 245, 284, 285, 381, 381, 411, 411, 425, 425, 454, 454, 458, 458, 504, 504, 511, 511, 565, 565, 596, 596, 619, 619, 650, 650, 654, 654, 668, 668, 715, 715, 728, 728, 748, 748, 792, 792, 805, 805, 838, 838, 874, 874, 934, 934, 972, 972, 1021, 1021, 1075, 1075, 1104, 1104, 1116, 1116, 1129, 1129, 1157, 1157, 1238, 1238]}}, "density_of_states": {"bin_width_cm-1": 100, "percent_of_modes": [0, 9, 8, 8, 10, 10, 12, 10, 7, 7, 9, 8, 3, 0]}, "mean_frequency_cm-1": 656, "mean_frequency_by_element_cm-1": {"Co": 202, "B": 840, "O": 616}, "debye_temperature_of_the_mean_frequency_K": 1258, "widest_gap_cm-1": 0, "zero_point_energy_meV_per_atom": 122.0, "vibrational_free_energy_meV_per_atom": {"50 K": 122, "100 K": 122, "200 K": 119, "298 K": 112, "600 K": 66, "1000 K": -43}, "vibrational_entropy_J_per_K_mol_atoms": {"50 K": 0.2, "100 K": 1.2, "200 K": 4.7, "298 K": 8.8, "600 K": 20.2, "1000 K": 31.3}, "isochoric_heat_capacity_J_per_K_mol_atoms": {"50 K": 0.6, "100 K": 2.8, "200 K": 7.9, "298 K": 12.4, "600 K": 19.9, "1000 K": 22.9}, "isochoric_specific_heat_at_298_K_J_per_g_K": 0.697, "mean_on_site_force_constant_N_per_m": {"Co": 178, "B": 501, "O": 427}, "rms_displacement_along_one_axis_at_298_K_Å": {"Co": 0.066, "B": 0.057, "O": 0.06}, "rms_displacement_along_one_axis_at_0_K_Å": {"Co": 0.04, "B": 0.048, "O": 0.047}, "rms_displacement_by_axis_at_298_K_Å": {"Co": {"a": 0.06, "b": 0.069, "c": 0.069}, "B": {"a": 0.058, "b": 0.058, "c": 0.057}, "O": {"a": 0.06, "b": 0.06, "c": 0.058}}}, "ground_state": {"method": "r²SCAN+U", "program": "dft", "energy_above_hull_meV_per_atom": 24, "magnetic_order": "antiferromagnetic"}, "notes_on_the_results": {"notes": ["The zone's boundary is listed only where a wave doubles the cell. The softest mode there has 68% of its kinetic energy on Co and 23% on O, and moves the atoms mostly along c. Co moves furthest.", "The spectrum has no gap wider than 6 cm⁻¹.", "The forces are those of its calculated antiferromagnetic order at 0 K.", "The remaining notes are on the crystal's structure and ground state.", "The crystal lies 24 meV per atom above another structure of this formula, one from the Materials Project in space group Pbca."]}, "run_times": {"this_property": ["r²SCAN+U single point, 172 runs (spin-polarised): from 17 s (48 atoms, 32 k-points) to 81 s (96 atoms, 16 k-points) on 16 vCPUs (AMD EPYC), summing to 2.3 h.", "PBEsol+U single point, 3 runs (48 atoms, spin-polarised): from 11 s (32 k-points) to 22 s (108 k-points) on 16 vCPUs (AMD EPYC), summing to 45 s.", "PBEsol+U search for the lowest filling of the orbitals (48 atoms, 12 k-points, spin-polarised, light settings): 99 s on 4 vCPUs (AMD EPYC).", "PBEsol+U relaxation (48 atoms, 32 k-points, spin-polarised, 6 steps): 21 s on 16 vCPUs (AMD EPYC).", "PBEsol+U single point with band energies, 3 runs (48 atoms, 108 k-points, spin-polarised): from 21 s (bands at 10 k-points) to 50 s (bands at 74 k-points) on 16 vCPUs (AMD EPYC), summing to 1.7 min.", "PBEsol+U DFPT permittivity and Born charges with their ground state (48 atoms, 30 k-points, spin-polarised): 7.7 min on 16 vCPUs (AMD EPYC).", "phonopy, phonon spectrum and thermal properties from given force constants (24 atoms): 26 s on 4 vCPUs (Intel Xeon).", "phonopy, phonon density of states from given force constants (24 atoms): 11 s on 4 vCPUs (Intel Xeon).", "phonopy, phonon dispersion from given force constants (24 atoms): 2 s on 4 vCPUs (Intel Xeon).", "Together these used 39 vCPU-hours."]}}